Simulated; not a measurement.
{"formula": "Sr2MgAg3Ge4", "space_group": "P-4m2", "property": "relaxed structure and formation energy", "method": {"name": "r²SCAN", "program": "dft", "known_error": "On alloys and other crystals with few anions or none in our tests, it missed measured formation enthalpies by 0.05 eV per atom and volumes by 1.5% on average. Its competing phases and elements may have used any of our builds. Put on one zero, their energies agreed within 0.13 meV per atom in nine of ten, but about one magnetic run in fifty ended in another state."}, "notes": ["A learned potential took the relaxation's first steps, and DFT finished it. No distortion of lower symmetry was looked for, except any that an order of spins or orbitals brings, so the crystal may be unstable against one.", "The hull is built from a list of measured and predicted phases of these elements, in the same method. Most of those were relaxed by a learned potential and then loosely by DFT, which in a few left the potential's cell as it was.", "In our tests the cohesive energies of 22 transition metals missed by 0.4 eV per atom on average, and a compound carries its elements' errors in proportion.", "The states at the Fermi level are averaged over about 0.1 eV.", "A label such as Ag1 counts that element's sites, in the structure's order.", "The formation energy is relative to fcc Sr (ferromagnetic in r²SCAN, unlike the real metal; the moments lower that metal by about 8 meV per Sr atom), hcp Mg, fcc Ag and diamond Ge.", "Our list of phases has no other structure of this formula, so none was compared."], "structure": {"cell": {"a": 4.401, "c": 11.402}, "sites": [["Sr", "2g", 0, 0.5, 0.2532], ["Mg", "1a", 0, 0, 0], ["Ag", "1b", 0.5, 0.5, 0], ["Ag", "2g", 0, 0.5, 0.634], ["Ge", "1c", 0.5, 0.5, 0.5], ["Ge", "1d", 0, 0, 0.5], ["Ge", "2g", 0, 0.5, 0.8603]], "relaxed_in": "r²SCAN", "before_relaxation": {"source": "a calculated one from the Alexandria database", "space_group": "P-4m2", "cell": {"a": 4.472, "c": 11.334}, "sites": [["Sr", "2g", 0, 0.5, 0.2532], ["Mg", "1a", 0, 0, 0], ["Ag", "1b", 0.5, 0.5, 0], ["Ag", "2g", 0, 0.5, 0.6327], ["Ge", "1c", 0.5, 0.5, 0.5], ["Ge", "1d", 0, 0, 0.5], ["Ge", "2g", 0, 0.5, 0.8608]]}}, "values": {"formation_energy_eV_per_atom": -0.34, "energy_above_hull_meV_per_atom": 81, "cohesive_energy_eV_per_atom": 3.28, "band_gap_eV": 0.0, "states_at_fermi_level_per_eV_per_atom": 0.37, "unenhanced_sommerfeld_coefficient_mJ_per_K2_per_mol_of_atoms": 0.88, "density_g_per_cm3": 6.12, "volume_Å3_per_atom": 22.09, "magnetic_order": "none", "dimensions_of_bonding": 3, "is_polar": false, "nearest_neighbours_Å": {"Ag–Ge": 2.58, "Mg–Ge": 2.72, "Sr–Ag": 3.37}, "neighbours": {"Sr": "6 Ag (4 at 3.37 and 2 at 3.63 Å), 8 Ge (4 at 3.37 and 4 at 3.57 Å) and 2 Mg at 3.63 Å", "Mg": "4 Ge at 2.72 Å, 4 Ag at 3.11 Å and 4 Sr at 3.63 Å", "Ag1": "4 Ge at 2.72 Å, 4 Mg at 3.11 Å and 4 Sr at 3.63 Å", "Ag2": "5 Ge (1 at 2.58 and 4 at 2.68 Å) and 4 Sr at 3.37 Å", "Ge1 and Ge2": "4 Ag at 2.68 Å, 4 Ge at 3.11 Å and 4 Sr at 3.57 Å [distorted cuboctahedron]", "Ge3": "3 Ag (1 at 2.58 and 2 at 2.72 Å), 2 Mg at 2.72 Å and 4 Sr at 3.37 Å"}, "lowest_mixture_of_other_formulas": [{"formula": "SrAg2Ge2", "space_group": "I4/mmm", "share_of_atoms": 0.5, "formation_energy_eV_per_atom": -0.362, "structure_is_from": "the Materials Project"}, {"formula": "SrMgAgGe2", "space_group": "I-4m2", "share_of_atoms": 0.5, "formation_energy_eV_per_atom": -0.48, "structure_is_from": "OQMD"}], "energy_above_that_mixture_meV_per_atom": 81}, "notes_on_the_results": {"notes": ["No lower state came from starting with parallel spins."]}, "run_times": {"relaxation_and_ground_state": ["The learned potential PET-MAD, first guess at the structure, which DFT may not use (10 atoms): 19 s on 4 vCPUs (Intel Xeon).", "r²SCAN single point, 5 runs (10 atoms): from 10 s (144 k-points, light settings) to 26 s (384 k-points) on 4 vCPUs (AMD EPYC), summing to 84 s.", "r²SCAN relaxation (10 atoms, 196 k-points, 4 steps): 10 s on 16 vCPUs (AMD EPYC).", "r²SCAN single point with band energies (10 atoms, 196 k-points, bands at 121 k-points): 15 s on 16 vCPUs (AMD EPYC).", "Together these used 14 vCPU-minutes."]}}